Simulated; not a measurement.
{"formula": "Cs2SrCu2Cl6", "space_group": "C2/m", "property": "spin–orbit splittings at the band edges", "method": {"name": "r²SCAN with spin–orbit coupling", "program": "dft", "known_error": "In our tests on 11 semiconductors with no atom heavier than tellurium, r²SCAN's split-off energies were typically 5% under the measured ones (in Carrier and Wei, arXiv:cond-mat/0403409), while its gaps are usually too narrow, and its spin splittings have had only one test against measurement (Sakano et al., arXiv:1205.3005)."}, "notes": ["The bands, and so the gap, were made self-consistent with spin–orbit coupling, with no atom moved.", "The crystal has an inversion, which with time reversal keeps every level twofold, so no band's spins are split.", "Coordinates of k are in the reciprocal axes of the conventional cell.", "The remaining notes are on the crystal's structure and ground state.", "r²SCAN binds monovalent Cu in halides too weakly against divalent Cu and the metal, by 0.3 to 0.5 eV for each Cu atom in our tests against measurement. So it makes the real CuCl, CuBr and CuI unstable, and halides with less Cu too stable.", "r²SCAN+rVV10 puts Cu's and Ag's filled d levels too high, so such a compound's gap is typically 1 to 2 eV too narrow, and can close."], "caution": "Some of these results are doubtful; see the notes after them.", "values": {"r²SCAN_gap_without_the_coupling_eV": 2.88, "r²SCAN_gap_with_the_coupling_eV": 2.84, "valence_top_at": "zone-boundary point k = (0, 0, 0.5)", "conduction_bottom_at": "Γ", "valence_spin_splitting_meV": 0, "valence_spin_splitting_coefficient_α_eV_Å": 0, "conduction_spin_splitting_meV": 0, "conduction_spin_splitting_coefficient_α_eV_Å": 0}, "structure": {"cell": {"a": 13.102, "b": 7.546, "c": 7.766, "beta": 121.26}, "sites": [["Cs", "4i", 0.234, 0, 0.7169], ["Sr", "2a", 0, 0, 0], ["Cu", "4i", 0.4465, 0, 0.3037], ["Cl", "4i", 0.2524, 0, 0.1945], ["Cl", "8j", 0.0354, 0.2509, 0.298]], "relaxed_in": "r²SCAN+rVV10", "starting_structure": "a calculated one from the Alexandria database"}, "ground_state": {"method": "r²SCAN+rVV10", "program": "dft", "energy_above_hull_meV_per_atom": 48, "magnetic_order": "none"}, "notes_on_the_results": {"notes": ["Without the coupling, the valence edge at the zone-boundary point k = (0, 0, 0.5) has three levels within 87 meV. With it, the second pair of levels there lies 87 meV lower than the first, and the third 136 meV lower. The closest fit to one threefold level has a split-off energy of 87 meV, with the reverse of the coupling's sign in p orbitals. That doesn't count as a value, since without the coupling another level lies only 98 meV beyond them, and may be among those pairs.", "Without the coupling, the conduction edge isn't a threefold level that lies clear of the other bands, so it gets no split-off energy."]}, "run_times": {"this_property": ["r²SCAN single point, 2 runs (11 atoms): 12 s (3×3×3 k-mesh) and 26 s (120 k-points) on 4 vCPUs (Intel Xeon).", "r²SCAN single point with band energies (11 atoms, 3×3×3 k-mesh, bands at 92 k-points): 14 s on 16 vCPUs (Intel Xeon).", "r²SCAN single point with band energies (11 atoms, 3×3×3 k-mesh, bands at 30 k-points): 20 s on 4 vCPUs (Intel Xeon).", "r²SCAN+SOC single point with band energies (11 atoms, 3×3×3 k-mesh, with a search for the band edges over many further k-points): 20 s on 16 vCPUs (Intel Xeon).", "Together these used 13 vCPU-minutes."]}}